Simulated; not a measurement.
{"formula": "AgVO3", "space_group": "Cm", "property": "point defect", "of": {"defect": "Tm on Ag's site", "site": ["Ag", "2a", 0.2973, 0, 0.9079]}, "method": {"name": "r²SCAN supercell at one k-point, searched from several starting structures in PBEsol, relaxed in VASP, given its energies by single points in our DFT code, corrected for its size, and set against HSE06's band edges, with the 4f electrons of Tm held in the core, as many as Tm³⁺ has", "program": "VASP 6.6.1 for the supercells' structures, with our DFT code for their energies, our DFT code for the band edges and the permittivity, and pydefect 0.10.1 for the correction", "known_error": "This sort of defect wasn't checked systematically, but donors' levels deeper than 0.1 eV were 0.4 eV from measured ones on average, and anion vacancies' 0.6 eV; any level at which the 4f shell of Tm gains or loses an electron is missing, and so is any charge that needs one; formation energies were 0.5 eV off for Schottky and Frenkel pairs, nearly all in halides, and a like calculation of neutral oxygen vacancies was 0.8 eV off. All those tests but the oxygen vacancies' had VASP's energies for the supercells, and not our DFT code's. The cells weren't relaxed again in our DFT code, which would usually change the energies only slightly. A capture's relaxation and emission peak are more sensitive to that."}, "notes": ["The 4f electrons of Tm are held in the core, so any band edge, level or trapping that they would bring is left out.", "The remaining notes are on the crystal's structure and ground state.", "r²SCAN puts Cu's and Ag's filled d levels too high, so such a compound's gap is typically 0.8 to 1.5 eV too narrow, and can close."], "caution": "Some of these results are doubtful; see the notes after them.", "structure": {"cell": {"a": 18.106, "b": 3.553, "c": 8.012, "beta": 104.64}, "sites": [["Ag", "2a", 0, 0, 0], ["Ag", "2a", 0.0988, 0, 0.7311], ["Ag", "2a", 0.2973, 0, 0.9079], ["Ag", "2a", 0.5508, 0, 0.3697], ["V", "2a", 0.2294, 0, 0.4303], ["V", "2a", 0.4205, 0, 0.6383], ["V", "2a", 0.6772, 0, 0.0944], ["V", "2a", 0.8719, 0, 0.3021], ["O", "2a", 0.1428, 0, 0.4645], ["O", "2a", 0.2005, 0, 0.1529], ["O", "2a", 0.2894, 0, 0.6247], ["O", "2a", 0.3601, 0, 0.3651], ["O", "2a", 0.4279, 0, 0.8517], ["O", "2a", 0.5129, 0, 0.6302], ["O", "2a", 0.5852, 0, 0.104], ["O", "2a", 0.6712, 0, 0.8814], ["O", "2a", 0.7389, 0, 0.3607], ["O", "2a", 0.8126, 0, 0.1024], ["O", "2a", 0.8989, 0, 0.575], ["O", "2a", 0.9587, 0, 0.27]], "relaxed_in": "r²SCAN", "starting_structure": "a calculated one from the Materials Project"}, "values": {"host_band_gap_eV": 2.85, "stable_charges": [2, 1, 0], "further_charges_may_be_stable": true, "transition_levels": [{"charges": "+2/+1", "above_valence_band_eV": 2.06, "below_conduction_band_eV": 0.79}, {"charges": "+1/0", "above_valence_band_eV": 2.21, "below_conduction_band_eV": 0.64}], "formation_energy_with_fermi_level_at_valence_band_top_eV": {"+2": -1.66, "+1": 0.4, "0": 2.61}, "formation_energy_with_fermi_level_in_mid_gap_eV": 1.19, "growth_for_these_energies": {"chemical_potentials_from_elements_at_0_K_eV": {"Tm": -9.65, "Ag": 0.0}, "in_equilibrium_with": ["elemental Ag", "solid AgV₃O₈ from the Materials Project", "solid TmVO₄ from the Materials Project"]}, "unpaired_electrons_outside_4f_shells": {"+2": 0, "+1": 1, "0": 2}, "capture_of_a_carrier": {"charge_before": 1, "captures": "hole", "zero_phonon_line_eV": 2.06, "relaxation_energy_eV": 0.31, "mean_phonon_energy_meV": 75, "huang_rhys_factor": null, "classical_barrier_to_nonradiative_capture_eV": null, "emission_peak_if_radiative_eV": 1.75, "emission_width_at_300_K_eV": 0.38}}, "ground_state": {"method": "r²SCAN", "program": "our DFT code", "energy_above_hull_meV_per_atom": 0, "magnetic_order": "none"}, "notes_on_the_results": {"notes": ["Charges from +2 to −2 were calculated, in a supercell of 80 atoms whose images lie 10.5 Å apart. There, at one mean-value k-point, away from Γ, VASP relaxed 23 defect structures with PBEsol, and then, with r²SCAN, the best at each charge that the defect held. A relaxation stops, often at its first step in the second functional, once it is predicted to gain under 4 meV more in the first or 8 meV in the second, and that gain is counted. One that runs out of steps may have up to 50 meV left. The size correction (after Kumagai and Oba) uses a static permittivity of 11 to 22 by axis. Of three sites it is on the one that is lowest at a charge of +2, by 0.00 and 0.56 eV in PBEsol. Its other charges were started only there, and on another site its levels may differ. Of the four sites that Ag has, only three were calculated.", "Aligned by the mean electrostatic potential, HSE06's valence-band top lies 0.70 eV below r²SCAN's, and its conduction-band bottom 0.45 eV above r²SCAN's, whose gap is 1.70 eV with the supercell's settings. Unless it is said below, a deep level stays put while those edges move, so its depth changes by that edge's shift.", "The formation energies and levels are from single points in our DFT code with r²SCAN, at the same k-point, on the structures that VASP relaxed: the perfect cell's and the defect's at charges of +2, +1 and 0. The elements' energies are our DFT code's too, as the chemical potentials are. The structures, the spins, the orbitals that decide which states count and the relaxation that follows a capture are VASP's. So are r²SCAN's own gap and band edges above, and the energy by which the perfect crystal traps a carrier, which therefore compares only roughly with the energies here. Any other structure's energy is VASP's, plus the two codes' difference at the nearest of those charges. Our DFT code holds the 4f electrons of Tm in the core too, with an f projector that was set by agreement with VASP.", "At a charge of +2, it has 7 O at 2.21 to 2.57 Å, where Ag had 4 O at 2.24 to 2.52 Å. At a charge of +1, with one unpaired electron and 62% of the atoms' spin on two V, it has 7 O at 2.21 to 2.57 Å, where Ag had 4 O at 2.24 to 2.52 Å, and lies 0.3 Å off the site. At a charge of 0, with two unpaired electrons and 67% of the atoms' spin on three V, it has 7 O at 2.15 to 2.58 Å, where Ag had 4 O at 2.24 to 2.52 Å, and lies 0.3 Å off the site.", "By these energies the crystal can't form from O₂ at 1000 K and 1 bar (−1.10 eV for O), so the growth that needs the least of that gas is taken, whether or not it is the best.", "At a charge of +1 the defect can capture a hole from the valence-band top, which frees 2.06 eV. The atoms then move, by 1.3 amu^½ Å in mass-weighted distance, and give 0.31 eV to phonons, so the emission peaks at 1.75 eV. Of that relaxation, 0.17 eV is the correction for the cell's size, mostly for the ions' polarisation beyond it. The motion and its forces are only those within the cell. By the forces that set off that motion, the phonons' mean energy is 75 meV. That makes the band 0.36 eV wide at half its height in the cold, and 0.38 eV at 300 K. The classical barrier to capture and the Huang–Rhys factor are too sensitive to the small forces that were left on the initial structure to be given. Any error in HSE06's gap passes into these energies. Stiff modes rule the phonons' mean energy, so a Huang–Rhys factor made from it would be a lower bound. This isn't the light of a transition within Tm's own d or f shells, which wasn't calculated. The hole is taken from its band's edge, though by this method it first traps itself in this crystal, by perhaps 0.25 eV, which would lower the zero-phonon line by as much. In our tests in GaN, this method's emission peaks were 0.15 to 0.9 eV too low.", "These further numbers aren't settled. A state at a charge of −1 isn't counted, since a carrier is too loosely held for this method to be trusted on its energy. If it is counted, then by r²SCAN's own states, at +2, +1, 0 and −1, (0/−1) lies 0.07 eV below the conduction-band bottom. A carrier in a wide orbital is counted from its band edge there, and moves with it from r²SCAN to HSE06. The energy of so spread an electron depends on the cell. At its one k-point, the perfect crystal's lowest empty level lies 0.01 eV above the conduction-band bottom.", "With the Fermi level less than 0.83 eV above the valence-band top its energy is below zero, so it would form until it had pushed the Fermi level back.", "The charge +1 is stable by only 0.08 eV, which is within this method's error, so it may not be stable at all. Each charge's spin was chosen at a k-point that splits degenerate levels, and in PBEsol unless another came close there, so a higher one may be the true one. Only the nearest neighbours are listed, so longer bonds may be left out. In such a compound of V, HSE06's gap may be too wide as well as too narrow, and the levels' depths err with it. The edges' error also passes into the formation energies of charged states, and of those with a shallow or localised carrier."]}, "run_times": {"this_property": ["Our DFT code, r²SCAN single point, 2 runs: 25 s (20 atoms, 60 k-points) and 47 s (80 atoms, 1 k-point) on 4 vCPUs.", "Our DFT code, r²SCAN single point, 4 runs (80 atoms, 1 k-point): from 15 s (spin-polarised, charged cell) to 26 s (charged cell) on 16 vCPUs (Intel Xeon), summing to 82 s.", "Our DFT code, HSE06 single point with band energies (20 atoms, 60 k-points, bands at 4 k-points): 3.6 min on 16 vCPUs (AMD EPYC).", "Our DFT code, r²SCAN single point with band energies (20 atoms, 96 k-points, bands at 4 k-points): 27 s on 4 vCPUs (AMD EPYC).", "Our DFT code, r²SCAN DFPT Γ-point phonons, permittivity and Born charges with their ground state (20 atoms, 80 k-points, further k-points of its own for the field's response): 7 s on one H100 GPU.", "pydefect, finite-size charge corrections, 21 runs: 2 to 4 s each on 4 vCPUs, summing to 49 s.", "Its runs, timed or not, include those on the perfect crystal, and any on an element, but not those behind its hull of competing phases."]}}